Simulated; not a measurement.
{"material": "amorphous As₃₁Se₆₉", "family": "infrared chalcogenide glasses", "design": {"base": "Se", "second": "As", "second_percent": 31, "third": null, "third_percent": 0, "fourth": null, "fourth_percent": 0}, "nominal_atomic_percent": {"As": 31.0, "Se": 69.0}, "method": "One cell of this glass, which learned potentials quenched from the melt and DFT then relaxed. One cell's values scatter about the glass's. The melts were cooled under a load, which was chosen to bring six trial glasses near their measured densities. So fast a quench leaves more disorder than a real glass has, and the composition may really crystallise or unmix. VASP then calculated the cells in r²SCAN+rVV10 at one k-point, without spin. A cell counts as relaxed if no force is over 0.15 eV/Å. A learned potential proposes how the ions follow a strain or a field, and directions in which it slides are pinned. That can leave one cell's modulus a fifth too high. The moduli are Voigt's averages, an upper bound. Neighbours are counted within 0.4 Å of the sum of their covalent radii but not across four-membered rings, and their means are over the atoms. The mean bond length averages each kind of bond's median. The formation energy is from the elements' crystals and molecules, whose runs had their own cutoff and k-meshes, with no correction. The electrons' responses are plain r²SCAN's. The spectrum is of independent electrons on a finer mesh, with the empty bands raised by HSE06's shift. Tauc's line is fitted where α is 100,000 to 400,000 per cm. The index is at 1550 nm, from that spectrum alone. The index leaves out the defects' absorption, below the Tauc gap or under 0.25 eV in r²SCAN. A nearly gapless cell's index can be a fifth from the others'.", "check_against_measurements": {"summary": "Against measurements on chalcogenide films and glasses, this method's mean error, and its root-mean-square error in a change, were: density 3% low and 4% (32 cases, and 1 with no value); Young's modulus 14% low and 20% (32 cases); index 7% high and 11% (18 cases); dielectric constant κ 4% high and 24% (8 cases, and 2 with no value); Tauc gap 22% low and 29% (27 cases). Over amorphous materials of all sorts, they were 1% high and 2% for 50 bond lengths, and 1% high and 13% for 53 coordination numbers. Between like materials the Tauc gap did no better than predicting no change. There were too few cases to judge dielectric constant κ. No formation energy or thermal conductivity was compared.", "properties": {"density": {"bar": "met", "least_change_taken_as_resolved": "10%"}, "Young's modulus": {"bar": "missed, with an error in a change of 20%, against a bar of 13% and 44% for predicting no change", "least_change_taken_as_resolved": "22%"}, "refractive index": {"bar": "missed, with an error in a change of 11%, against a bar of 3.5% and 22% for predicting no change", "least_change_taken_as_resolved": "13%"}, "mean bond length": {"bar": "missed, with an error in a change of 2.7% among films, against a bar of 2% and 22% for predicting no change", "least_change_taken_as_resolved": "4%"}, "mean coordination number": {"bar": "missed, with an error in a change of 13% (15% among films), against a bar of 10% and 69% for predicting no change", "least_change_taken_as_resolved": "17%"}}, "failed": {"Tauc gap, between like materials": "an error in a change of 29%, against a bar of 9% and 24% for predicting no change"}}, "atoms_in_the_cell": {"As": 32, "Se": 71}, "density_g_per_cm3": 4.378, "youngs_modulus_gpa": 15.322, "mean_coordination": 2.311, "mean_bond_length_angstrom": 2.408, "formation_energy_ev_per_atom": -0.022, "static_dielectric_constant": 9.271, "refractive_index": 2.752, "tauc_gap_ev": 1.578, "bulk_modulus_gpa": 13.318, "shear_modulus_gpa": 5.856, "electronic_dielectric_constant": 7.353, "hse06_gap_between_levels_at_gamma_ev": 1.917, "failures": [], "structure_from_the_learned_potential": {"cubic_cell_side_angstrom": 14.443, "positions_angstrom": {"As": [[2.231, 4.831, 3.035], [8.625, 6.755, 6.28], [12.166, 4.467, 14.081], [6.271, 0.242, 6.313], [14.274, 4.007, 5.344], [12.216, 6.946, 11.143], [2.38, 3.894, 14.193], [10.638, 8.089, 8.631], [11.372, 13.601, 10.427], [7.718, 8.075, 1.811], [7.479, 10.783, 12.15], [12.365, 11.671, 3.393], [5.158, 7.168, 3.869], [3.574, 0.701, 11.391], [14.374, 1.314, 1.171], [0.519, 7.824, 5.826], [7.765, 13.296, 0.198], [6.292, 5.832, 13.958], [6.553, 3.794, 5.213], [13.089, 1.764, 12.242], [9.124, 11.118, 2.691], [0.162, 0.071, 11.118], [0.468, 4.792, 9.761], [6.698, 10.508, 4.608], [3.699, 10.8, 8.245], [14.38, 11.003, 7.782], [11.94, 11.108, 13.14], [5.174, 7.773, 11.022], [9.988, 10.486, 5.967], [0.348, 9.408, 12.81], [7.002, 0.276, 10.603], [8.201, 0.072, 3.271]], "Se": [[3.925, 12.924, 0.589], [8.347, 1.101, 5.421], [3.936, 3.884, 1.609], [6.804, 2.218, 12.092], [10.282, 1.136, 2.679], [10.871, 10.508, 8.179], [1.701, 1.534, 14.023], [2.753, 13.025, 8.062], [7.294, 11.112, 1.103], [0.632, 4.808, 1.146], [7.825, 11.493, 6.476], [4.546, 2.875, 11.879], [1.578, 2.826, 4.18], [9.843, 8.777, 2.663], [4.617, 11.723, 4.881], [8.282, 7.782, 8.446], [14.145, 2.193, 6.914], [11.784, 6.145, 1.353], [5.186, 7.98, 14.285], [6.566, 1.494, 2.136], [3.253, 10.807, 14.351], [10.169, 4.65, 12.657], [13.541, 9.731, 5.901], [13.632, 5.977, 12.897], [0.819, 13.698, 2.071], [9.273, 9.375, 11.377], [1.919, 5.006, 7.849], [1.791, 11.324, 12.545], [7.837, 4.612, 7.093], [6.74, 11.256, 9.914], [10.462, 9.207, 13.38], [5.146, 2.362, 6.529], [1.684, 9.561, 8.719], [12.683, 0.341, 14.141], [4.427, 11.099, 10.54], [11.047, 12.553, 5.22], [11.071, 6.805, 6.659], [3.009, 7.227, 13.915], [2.596, 8.822, 5.097], [7.203, 6.118, 3.101], [5.112, 13.94, 4.279], [7.929, 3.27, 1.368], [14.011, 7.162, 3.684], [10.998, 4.985, 3.272], [5.606, 13.48, 13.499], [1.739, 1.618, 10.121], [4.018, 4.904, 8.856], [9.727, 1.978, 0.561], [13.354, 14.045, 9.125], [4.948, 0.445, 9.426], [8.452, 6.862, 14.308], [9.673, 13.638, 8.664], [1.842, 9.922, 3.178], [13.278, 10.345, 11.192], [1.152, 7.979, 2.078], [10.962, 1.377, 11.22], [13.192, 3.345, 8.735], [2.857, 7.308, 11.53], [8.905, 12.693, 12.621], [4.784, 7.137, 8.728], [4.531, 5.299, 5.2], [13.878, 6.975, 9.415], [1.269, 12.434, 6.368], [12.448, 3.262, 3.872], [13.443, 10.08, 0.273], [10.9, 12.178, 1.456], [6.36, 5.739, 11.554], [11.108, 4.873, 10.519], [13.663, 13.656, 3.782], [5.936, 8.538, 5.755], [8.46, 1.192, 8.884]]}}, "structure_relaxed_by_dft": {"cubic_cell_side_angstrom": 14.48, "positions_angstrom": {"As": [[2.252, 4.852, 3.07], [8.71, 6.839, 6.273], [12.192, 4.46, 14.119], [6.326, 0.241, 6.275], [14.291, 4.02, 5.398], [12.231, 6.93, 11.201], [2.353, 3.939, 14.262], [10.686, 8.142, 8.687], [11.384, 13.58, 10.405], [7.745, 8.076, 1.851], [7.509, 10.812, 12.121], [12.385, 11.677, 3.337], [5.263, 7.162, 3.887], [3.561, 0.666, 11.394], [14.359, 1.299, 1.148], [0.574, 7.819, 5.826], [7.767, 13.328, 0.159], [6.277, 5.88, 14.002], [6.543, 3.838, 5.186], [13.059, 1.758, 12.233], [9.102, 11.209, 2.682], [0.121, 0.061, 11.11], [0.493, 4.84, 9.777], [6.728, 10.487, 4.635], [3.687, 10.775, 8.362], [14.4, 10.925, 7.835], [11.963, 11.157, 13.216], [5.16, 7.797, 11.088], [10.079, 10.559, 5.995], [0.359, 9.416, 12.947], [7.021, 0.34, 10.617], [8.229, 0.114, 3.224]], "Se": [[3.924, 13.049, 0.565], [8.378, 1.162, 5.377], [3.905, 3.806, 1.652], [6.802, 2.279, 12.158], [10.327, 1.192, 2.671], [10.945, 10.601, 8.209], [1.562, 1.635, 13.949], [2.693, 12.978, 8.189], [7.291, 11.138, 1.081], [0.625, 4.839, 1.198], [7.898, 11.54, 6.445], [4.536, 2.851, 11.966], [1.606, 2.874, 4.284], [9.847, 8.855, 2.668], [4.687, 11.764, 5.006], [8.322, 7.889, 8.424], [14.137, 2.199, 6.968], [11.769, 6.137, 1.376], [5.19, 8.049, 14.265], [6.622, 1.522, 2.038], [3.279, 10.885, 14.466], [10.174, 4.669, 12.67], [13.597, 9.695, 5.884], [13.674, 5.953, 12.951], [0.816, 13.714, 1.993], [9.323, 9.399, 11.403], [1.935, 5.034, 7.856], [1.816, 11.322, 12.643], [7.817, 4.711, 7.056], [6.713, 11.262, 9.904], [10.459, 9.266, 13.436], [5.231, 2.38, 6.585], [1.678, 9.48, 8.76], [12.701, 0.3, 14.129], [4.428, 11.12, 10.654], [11.107, 12.602, 5.181], [11.14, 6.814, 6.758], [3.014, 7.275, 13.948], [2.646, 8.808, 5.086], [7.307, 6.096, 3.16], [5.199, 13.915, 4.237], [7.999, 3.275, 1.268], [14.08, 7.155, 3.68], [10.998, 4.974, 3.281], [5.616, 13.498, 13.489], [1.724, 1.579, 10.112], [4.034, 4.927, 8.874], [9.807, 1.957, 0.517], [13.37, 14.079, 9.109], [4.962, 0.473, 9.439], [8.471, 6.874, 14.375], [9.621, 13.586, 8.693], [1.849, 9.95, 3.205], [13.357, 10.367, 11.307], [1.155, 8.04, 2.074], [10.933, 1.315, 11.237], [13.208, 3.438, 8.726], [2.835, 7.353, 11.541], [8.916, 12.731, 12.615], [4.8, 7.148, 8.771], [4.515, 5.299, 5.201], [13.889, 7.001, 9.467], [1.27, 12.373, 6.449], [12.507, 3.291, 3.874], [13.446, 10.136, 0.346], [10.9, 12.222, 1.414], [6.353, 5.743, 11.585], [11.132, 4.866, 10.546], [13.751, 13.62, 3.75], [5.97, 8.515, 5.815], [8.511, 1.184, 8.893]]}}, "run_times": ["melt and quench on a learned NEP in LAMMPS, and an anneal on PET-MAD-S 1.6, 6 runs (97 to 103 atoms): 758 to 1,404 s each on 4 vCPUs (AMD EPYC, Intel Xeon).", "r²SCAN+rVV10 relaxation in VASP, 6 runs (97 to 103 atoms): 374 to 1,556 s each on 16 vCPUs (AMD EPYC).", "r²SCAN response to a field in VASP, 3 runs (97 to 103 atoms): 1,723 to 3,752 s each on 16 vCPUs (AMD EPYC, Intel Xeon).", "r²SCAN+rVV10 force constants in VASP, 3 runs (97 to 103 atoms): 429 to 570 s each on 16 vCPUs (Intel Xeon).", "r²SCAN+rVV10 elastic constants in VASP, 6 runs (97 to 103 atoms): 664 to 1,472 s each on 16 vCPUs (AMD EPYC, Intel Xeon).", "HSE06 levels in VASP, 4 runs (97 to 103 atoms): 183 to 264 s each on 16 vCPUs (AMD EPYC, Intel Xeon).", "r²SCAN optical spectrum in VASP, 4 runs (97 to 103 atoms): 661 to 1,340 s each on 16 vCPUs (AMD EPYC).", "r²SCAN response to a field in VASP, with no result: 77 s on 16 vCPUs (Intel Xeon)."]}